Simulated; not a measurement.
{"formula": "RbNa2SnF8", "space_group": "P2/m", "property": "relaxed structure and formation energy", "method": {"name": "r²SCAN", "program": "dft", "known_error": "On oxides and halides in our tests, it missed measured formation enthalpies by 0.07 eV per atom and volumes by 1% on average. Its competing phases and elements may have used any of our builds. Put on one zero, their energies agreed within 0.13 meV per atom in nine of ten, but about one magnetic run in fifty ended in another state."}, "notes": ["The values with spin–orbit coupling rest on a further run, with no atom moved and the spins started along c. All the others leave it out.", "The hull is built from a list of measured and predicted phases of these elements, in the same method. Most of those were relaxed by a learned potential and then loosely by DFT, which in a few left the potential's cell as it was.", "A label such as F1 counts that element's sites, in the structure's order.", "The formation energy is relative to bcc Rb, bcc Na, grey Sn and F₂ molecules.", "Our list of phases has no other structure of this formula, so none was compared.", "Its gap is called direct or indirect in the zone of the magnetic cell, which is twice as large as the crystal's primitive cell and folds its bands.", "Where the moments lie on non-metals, the gap in r²SCAN can be far narrower than a hybrid functional's.", "r²SCAN can choose the wrong magnetic order, or give one to a crystal that really has none."], "structure": {"cell": {"a": 4.975, "b": 7.757, "c": 5.043, "beta": 90.63}, "sites": [["Rb", "1a", 0, 0, 0], ["Na", "2l", 0.5, 0.2806, 0.5], ["Sn", "1b", 0, 0.5, 0], ["F", "2m", 0.3059, 0, 0.4728], ["F", "2n", 0.2508, 0.5, 0.3073], ["F", "4o", 0.2151, 0.3149, 0.8375]], "relaxed_in": "r²SCAN", "before_relaxation": {"source": "a calculated one from the Alexandria database", "space_group": "P-1", "cell": {"a": 5.085, "b": 5.195, "c": 7.823, "alpha": 91.21, "beta": 92.54, "gamma": 90.08}, "sites": [["Rb", "1a", 0, 0, 0], ["Na", "2i", 0.4999, 0.5, 0.7157], ["Sn", "1b", 0, 0, 0.5], ["F", "2i", 0.1947, 0.8178, 0.316], ["F", "2i", 0.2228, 0.8445, 0.6892], ["F", "2i", 0.2559, 0.2947, 0.4934], ["F", "2i", 0.3121, 0.4519, 0.9948]]}}, "values": {"formation_energy_eV_per_atom": -2.699, "energy_above_hull_meV_per_atom": 24, "cohesive_energy_eV_per_atom": 3.8, "band_gap_eV": 2.56, "gap_is_direct": false, "least_direct_gap_eV": 2.57, "density_g_per_cm3": 3.43, "volume_Å3_per_atom": 16.22, "magnetic_order": "antiferromagnetic", "kind_of_order_is_decided_in_this_method": true, "net_moment_μB_per_formula_unit": 0.0, "formation_energy_with_spin_orbit_eV_per_atom": -2.697, "band_gap_with_spin_orbit_eV": 2.56, "dimensions_of_bonding": 3, "is_polar": false, "nearest_neighbours_Å": {"F–F": 1.95, "Sn–F": 1.97, "Na–F": 2.24, "Rb–F": 2.79}, "neighbours": {"Rb": "8 F (4 at 2.79, 2 at 2.81 and 2 at 3.08 Å)", "Na": "6 F (2 at 2.24, 2 at 2.31 and 2 at 2.38 Å)", "Sn": "6 F (4 at 1.97 and 2 at 1.98 Å) [SnF₆ octahedron, angles 87 to 93°]", "F1": "1 F at 1.95 Å, 2 Na at 2.38 Å and 2 Rb at 2.81 and 3.08 Å", "F2": "1 Sn at 1.98 Å and 2 Na at 2.31 Å", "F3": "1 Sn at 1.97 Å, 1 Na at 2.24 Å and 1 Rb at 2.79 Å"}, "shortest_distances_of_other_pairs_Å": {"Na–Na": 3.4, "Rb–Sn": 3.88, "Na–Sn": 3.91}, "lowest_mixture_of_other_formulas": [{"formula": "Na2SnF6", "space_group": "P4_2/mnm", "share_of_atoms": 0.375, "formation_energy_eV_per_atom": -2.939, "structure_is_from": "the Materials Project"}, {"formula": "Rb2SnF6", "space_group": "P-3m1", "share_of_atoms": 0.375, "formation_energy_eV_per_atom": -3.0, "structure_is_from": "the Materials Project"}, {"formula": "NaF", "space_group": "Fm-3m", "share_of_atoms": 0.167, "formation_energy_eV_per_atom": -2.951, "structure_is_from": "the Materials Project"}, {"formula": "F2", "space_group": "C2/c", "share_of_atoms": 0.083, "formation_energy_eV_per_atom": -0.048, "structure_is_from": "the Materials Project"}], "energy_above_that_mixture_meV_per_atom": 24}, "notes_on_the_results": {"notes": ["DFT reaches this structure both by itself and after a learned potential has taken the relaxation's first steps. No distortion of lower symmetry was looked for, except any that an order of spins or orbitals brings, so the crystal may be unstable against one.", "The crystal's relaxation began in space group P-1 with 12 atoms in the primitive cell, and ended within 0.03 Å of the higher symmetry of space group P2/m.", "Through its 6 F, Na shares edges with 2 Na, and corners with 4 Sn. Through its 6 F, Sn shares corners with 8 Na. That count leaves out Rb."]}, "run_times": {"relaxation_and_ground_state": ["The learned potential PET-MAD, first guess at the structure, which DFT may not use (12 atoms): 15 s on 4 vCPUs (AMD EPYC).", "r²SCAN single point, 5 runs (12 atoms): from 5 s (36 k-points, light settings) to 13 s (60 k-points, spin-polarised) on 4 vCPUs (Intel Xeon), summing to 44 s.", "r²SCAN single point, 14 runs (24 atoms, spin-polarised, light settings): from 4 s to 16 s (both of those: 16 k-points) on 16 vCPUs (Intel Xeon), summing to 1.7 min.", "r²SCAN relaxation, 7 runs (spin-polarised): from 7 s (12 atoms, 32 k-points, 5 steps) to 23 s (24 atoms, 96 k-points, 2 steps) on 16 vCPUs, summing to 1.8 min.", "r²SCAN single point (12 atoms, 36 k-points, spin-polarised, light settings): 29 s on 4 vCPUs (AMD EPYC).", "r²SCAN single point with band energies, 3 runs (24 atoms, spin-polarised): from 15 s (16 k-points, bands at 12 k-points) to 82 s (96 k-points, bands at 107 k-points) on 16 vCPUs (Intel Xeon), summing to 2.2 min.", "r²SCAN+SOC single point with band energies (24 atoms, 16 k-points, bands at 12 k-points): 32 s on 16 vCPUs (Intel Xeon).", "Together these used 1.7 vCPU-hours."]}}